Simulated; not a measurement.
{"formula": "CaZr(BO3)2", "space_group": "R-3", "property": "Seebeck coefficient against doping and temperature", "of": {"carriers": "electrons"}, "method": {"name": "Boltzmann equation at a constant relaxation time, on r²SCAN's bands with spin–orbit coupling", "program": "The DFT code and BoltzTraP2 26.3.1", "known_error": "In our only tests with gaps over 1 eV in r²SCAN, on three oxides and TiCoSb, whose gaps reach 2.2 eV, it fell short of all 14 measured coefficients, typically by a third."}, "notes": ["BoltzTraP2 interpolated the bands from 135 k-points that symmetry leaves distinct, and misses further points near the edges by about 1 meV.", "Each mass is that of one parabolic band with as many electrons and the same conductivity or Seebeck coefficient.", "The values without an axis are for grains of all orientations side by side.", "While one sign of carrier conducts, the coefficient depends on how the relaxation time changes with energy, and not on its length. The second set of values has scattering in proportion to the density of states, which in doped crystals missed measurements by more, nearly always falling short, and sometimes had the wrong sign.", "Doping only moves the Fermi level in the static crystal's bands, which is crude at 10²¹ per cm³. Phonon drag and polarons are left out, and whether the crystal can be so doped or so heated isn't calculated.", "The remaining notes are on the crystal's structure and ground state.", "The gap in r²SCAN is typically 20 to 30% too narrow, by our tests."], "caution": "Some of these results are doubtful; see the notes after them.", "values": {"net_doping_per_cm3": [1e+18, 1e+19, 1e+20, 1e+21], "seebeck_coefficient_microvolt_per_K": {"300 K": [-681, -483, -288, -117], "600 K": [-763, -565, -367, -175], "900 K": [-801, -602, -404, -207]}, "seebeck_coefficient_with_scattering_by_density_of_states_microvolt_per_K": {"300 K": [-619, -421, -228, -64], "600 K": [-706, -508, -311, -121], "900 K": [-754, -556, -358, -163]}, "seebeck_coefficient_by_axis_microvolt_per_K": {"a": {"300 K": [-683, -485, -290, -119], "600 K": [-766, -568, -371, -179], "900 K": [-804, -606, -408, -211]}, "c": {"300 K": [-674, -476, -281, -107], "600 K": [-749, -550, -353, -158], "900 K": [-784, -585, -387, -188]}}, "conductivity_over_relaxation_time_1e18_per_ohm_m_s": {"300 K": [0.013, 0.13, 1.3, 11], "600 K": [0.0093, 0.093, 0.92, 8.2], "900 K": [0.0065, 0.065, 0.65, 5.9]}, "conductivity_over_relaxation_time_by_axis_1e18_per_ohm_m_s": {"a": {"300 K": [0.015, 0.15, 1.5, 13], "600 K": [0.011, 0.11, 1.1, 9.9], "900 K": [0.008, 0.08, 0.79, 7.2]}, "c": {"300 K": [0.0082, 0.082, 0.8, 6.8], "600 K": [0.0055, 0.055, 0.54, 4.6], "900 K": [0.0036, 0.036, 0.35, 3.1]}}, "fermi_level_above_the_conduction_band_bottom_eV": {"300 K": [-0.14, -0.08, -0.02, 0.07], "600 K": [-0.35, -0.23, -0.11, 0.03], "900 K": [-0.58, -0.4, -0.22, -0.03]}, "conductivity_mass_in_electron_masses": {"300 K": [2.2, 2.2, 2.3, 2.5], "600 K": [3.0, 3.0, 3.1, 3.4], "900 K": [4.3, 4.3, 4.4, 4.8]}, "seebeck_mass_in_electron_masses": {"300 K": [4.3, 4.3, 4.3, 4.3], "600 K": [4.0, 4.0, 4.0, 3.8], "900 K": [3.6, 3.6, 3.6, 3.4]}, "highest_power_factor_over_relaxation_time_1e10_W_per_m_K2_s": {"300 K": 16, "600 K": 25, "900 K": 25}, "doping_at_that_power_factor_per_cm3": {"300 K": 6e+20, "600 K": 9e+20, "900 K": 1e+21}, "seebeck_coefficient_at_that_power_factor_microvolt_per_K": {"300 K": -149, "600 K": -184, "900 K": -207}, "gap_of_these_bands_eV": 5.05}, "structure": {"cell": {"a": 4.938, "c": 16.123}, "sites": [["Ca", "3a", 0, 0, 0], ["Zr", "3b", 0, 0, 0.5], ["B", "6c", 0, 0, 0.2436], ["O", "18f", 0.0331, 0.2937, 0.2441]], "relaxed_in": "r²SCAN", "starting_structure": "a calculated one, made by putting other elements into a structure from the Materials Project or the Crystallography Open Database and relaxing it with the learned potential PET-OMat"}, "ground_state": {"method": "r²SCAN", "program": "dft", "energy_above_hull_meV_per_atom": 9, "magnetic_order": "none"}, "notes_on_the_results": {"notes": ["The bands have a gap of 5.05 eV, against a gap of 5.05 eV without spin–orbit coupling.", "Within 0.3 eV of their bottom, the conduction bands have minima at the zone-boundary point k = (0, 0.5, 1) (3 valleys). Here k is in the reciprocal axes of the conventional cell. Valleys with a barrier of under 15 meV between them count as one.", "The highest power factor is sought among the dopings of 10¹⁷ to 10²¹ per cm³ that give the coefficient the carriers' own sign, and leave the Fermi level within 0.5 eV of the gap. At 900 K it is still rising at one of those limits."]}, "run_times": {"this_property": ["r²SCAN+SOC single point with band energies, 2 runs (10 atoms, 98 k-points): 8 s (bands at 74 k-points) and 10 s (bands at 85 k-points) on 16 vCPUs (AMD EPYC).", "BoltzTraP2, band interpolation and Boltzmann transport (10 atoms, 11 bands, 135 irreducible k-points): 8 s on 4 vCPUs (Intel Xeon).", "BoltzTraP2, band interpolation and search for valleys (10 atoms, 11 bands, 135 irreducible k-points): 2 s on 4 vCPUs (Intel Xeon).", "Together these used 5.5 vCPU-minutes."]}}